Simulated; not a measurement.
{"material": "amorphous Si₅₀Na₃₅K₁₅ oxide", "nominal_atomic_percent": {"K": 6.67, "Na": 15.56, "O": 55.56, "Si": 22.22}, "how_its_cells_were_made": "The learned potential PET-MAD-S 1.6 cooled 6 melts of about 99 atoms (starting temperature 3500 to 3800 K) at 76 to 84 K/ps, with its pressure corrected to DFT's, to 45% of their starting temperature, and then to 300 K in a few ps. VASP, in r²SCAN+rVV10 without spin, then relaxed each glass's atoms and volume at 0 K. Springs kept the hot anions from pairing. So fast a quench leaves more disorder than a real glass has, and the composition may really crystallise or unmix.", "cell": "Number 1 of 6. One cell's values scatter about the glass's.", "atoms_in_the_cell": {"K": 7, "Na": 15, "O": 55, "Si": 22}, "structure": {"method": "A learned potential's quench, last relaxed in r²SCAN+rVV10 by our DFT code.", "cubic_cell_side_angstrom": 11.417, "positions_angstrom": {"K": [[4.18, 11.37, 2.52], [1.9, 9.16, 1.75], [8.55, 5.99, 8.43], [11.39, 10.85, 7.95], [1.3, 2.46, 6.89], [9.36, 6.79, 3.13], [10.49, 8.09, 10.09]], "Na": [[3.85, 3.0, 8.9], [10.03, 3.22, 9.15], [8.22, 9.81, 8.89], [4.4, 5.62, 0.47], [8.31, 4.75, 5.23], [3.6, 8.28, 4.28], [3.99, 0.36, 10.06], [5.25, 5.88, 9.13], [5.88, 0.62, 6.24], [0.01, 9.62, 4.23], [6.09, 3.49, 6.65], [9.05, 10.47, 1.58], [7.98, 4.66, 0.5], [7.25, 2.06, 3.57], [10.22, 1.1, 4.68]], "O": [[2.85, 8.34, 6.64], [5.5, 7.7, 5.59], [2.84, 7.61, 10.68], [4.7, 4.77, 2.51], [4.96, 8.93, 2.76], [2.61, 1.3, 4.81], [11.36, 11.05, 2.38], [3.34, 3.72, 4.62], [7.54, 8.61, 7.03], [4.19, 2.37, 6.7], [11.23, 4.61, 1.36], [3.82, 5.95, 6.6], [7.97, 7.92, 9.95], [2.76, 10.94, 6.75], [0.87, 6.04, 10.77], [0.37, 4.79, 3.9], [5.18, 1.74, 4.28], [9.47, 10.59, 10.69], [5.76, 1.76, 9.5], [6.63, 10.13, 5.13], [10.06, 8.64, 7.58], [7.77, 0.77, 7.85], [7.87, 3.11, 8.28], [10.98, 1.23, 9.94], [1.14, 1.36, 0.63], [1.87, 6.59, 8.38], [2.67, 6.07, 3.63], [5.09, 9.77, 7.12], [7.9, 2.49, 5.68], [0.48, 11.41, 5.56], [9.05, 6.79, 5.76], [0.03, 2.36, 2.79], [9.85, 5.0, 10.57], [2.21, 3.9, 2.23], [2.18, 1.59, 9.53], [0.61, 3.48, 10.49], [8.36, 1.62, 10.34], [9.94, 1.29, 0.91], [6.31, 5.63, 7.27], [1.3, 6.33, 5.84], [10.13, 2.08, 7.15], [3.79, 10.01, 0.04], [5.77, 5.24, 4.8], [6.49, 6.74, 2.72], [8.42, 0.07, 3.63], [2.42, 10.12, 4.19], [7.4, 4.31, 2.89], [5.3, 8.19, 9.99], [9.19, 9.39, 5.13], [3.34, 5.07, 9.99], [6.4, 6.05, 11.07], [0.42, 7.49, 3.53], [7.71, 9.0, 3.02], [3.27, 9.57, 8.96], [6.73, 8.48, 0.77]], "Si": [[7.27, 1.78, 9.12], [0.6, 3.87, 2.56], [6.21, 9.01, 6.23], [11.3, 4.79, 11.15], [8.56, 2.09, 7.06], [2.45, 6.78, 6.88], [5.39, 6.14, 6.11], [9.66, 0.73, 10.81], [1.11, 6.26, 4.21], [3.92, 2.24, 5.12], [3.27, 4.58, 3.28], [11.36, 1.06, 1.73], [8.01, 10.09, 4.22], [2.28, 6.24, 9.94], [3.47, 9.66, 7.37], [9.09, 8.25, 6.38], [2.02, 11.24, 5.23], [6.33, 8.33, 2.33], [6.69, 7.61, 10.8], [3.86, 8.89, 10.37], [0.99, 1.88, 10.5], [6.15, 5.23, 3.19]]}}, "density": {"method": "The volume that VASP's r²SCAN+rVV10 gave after the learned potential's quench.", "known_error": "It was 4% from the measured density (root mean square) in 45 oxide glasses and dense films.", "g_per_cm3": 2.36}, "thermal_conductivity": {"method": "Calculated by the harmonic theory of Allen and Feldman, in r²SCAN+rVV10 without spin, by our plane-wave PAW DFT code. That relaxed the cell's atoms again at its volume, to 0.003 eV/Å, and found its force constants by perturbation theory, at 500 eV and Γ. They were interpolated to 4×4×4 wavevectors, with the long-ranged forces of the Born charges. A mode's diffusivity sums its couplings to the others by the heat flux, and we gave that sum's delta function a Gaussian's standard deviation of 1.2 meV, which is four spacings of the lower half of the modes. The modes have Bose–Einstein statistics, and the structure is frozen at every temperature. Anharmonicity, the long free paths of sound waves, any electrons' heat and a film's interfaces are left out.", "known_error": "It usually reads low, and it failed its check on films. For about 55 bulk oxide glasses at room temperature, it gave a median 0.8 of the measured value, and 0.65 to 1.1 for eight in ten. About a quarter of those were measured as diffusivities, which we multiplied by our own heat capacities. For 19 oxide and nitride films the median was 0.8 too, but that range was 0.5 to 1.6, and it predicted the changes between one laboratory's films no better than assuming none. In–Zn and In–Ga–Zn oxides read 0.45 to 0.75, and no oxide of Hf or Zr could be checked. Other temperatures are nearly unchecked, and the cold values can be much lower still, as Si₃N₄'s was at 100 K.", "at_300_k_w_per_m_k": 0.599, "along_x_y_and_z_at_300_k_w_per_m_k": [0.549, 0.589, 0.659], "by_temperature_w_per_m_k": {"100 K": 0.365, "150 K": 0.463, "200 K": 0.525, "250 K": 0.567, "300 K": 0.599, "400 K": 0.643, "500 K": 0.671, "600 K": 0.689}}, "dielectric_response": {"method": "Perturbation theory in r²SCAN+rVV10 by our DFT code, on a shifted 2×2×2 mesh, with the ions' part from the harmonic modes at Γ. One soft mode can dominate that part in a cell.", "known_error": "These weren't themselves checked against measurements. In 356 oxide cells both constants were a median 2% above those of a method in VASP, whose static constant erred by about 25% against measured oxides. That one was 1.6 to 1.8 times too high for five of nine films with much La or Zr, and only 0.4 to 0.6 of the four highest measured constants, those of Nb₂O₅, SrTa₂O₆, LaLuO₃ and a bismuth borate.", "electronic_dielectric_constant": 2.21, "static_dielectric_constant": 5.86, "mean_born_charges_e": {"K": 1.16, "Na": 1.03, "O": -1.58, "Si": 2.89}}, "run_times": ["r²SCAN+rVV10 relaxation, perturbation theory with a field and Allen–Feldman sums in our DFT code (99 atoms): 466 s on 16 vCPUs (AMD EPYC)."]}